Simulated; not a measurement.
{"formula": "CuTa2F12", "space_group": "P-1", "property": "lattice thermal conductivity", "of": {"temperature_K": 600}, "method": {"name": "the phonons' Boltzmann equation with three-phonon, four-phonon and isotope scattering but none by spins, and wave-like tunnelling between branches, on forces from r²SCAN+rVV10", "program": "The DFT code, phono3py 4.13 and FourPhonon 1.3, with our own scripts for the force constants", "known_error": "In our tests near 300 K, some in PBEsol, crystals that were too anharmonic for this method or had imaginary modes came out at 0.3 to 4 times the measured value."}, "notes": ["The crystal is taken as perfectly ordered, and any mixing of its elements on one kind of site, as in a solid solution, would usually lower the conductivity, and greatly if their masses differ widely.", "The forces are those of the ferromagnetic state that was calculated, at 0 K. Heat that the spins carry is left out, and so is their scattering of phonons. That scattering would lower the lattice's part, above all where the spins are disordered. In our test at 300 K, MnF₂, MnO and MnTe, and NiO and Fe₂O₃ with a U, came out at 0.7 to 1.4 times their measured conductivities, but Cr₂O₃ at 3.4 times.", "An element's sites are numbered in the order in which the structure lists them.", "Wavevectors q are in the reciprocal axes of the conventional cell.", "The values leave out spin–orbit coupling.", "The remaining notes are on the crystal's structure and ground state.", "Without a U, the gap in r²SCAN+rVV10 of a compound with moments on an open d shell can be several times too narrow.", "r²SCAN+rVV10 can choose the wrong magnetic order, or give one to a crystal that really has none."], "caution": "Some of these results are doubtful; see the notes after them.", "values": {"conductivity_W_per_m_K": null}, "structure": {"cell": {"a": 4.951, "b": 5.317, "c": 8.668, "alpha": 75.48, "beta": 87.96, "gamma": 62.98}, "sites": [["Cu", "1a", 0, 0, 0], ["Ta", "2i", 0.2236, 0.5142, 0.728], ["F", "2i", 0.1943, 0.2554, 0.2778], ["F", "2i", 0.1874, 0.2486, 0.9313], ["F", "2i", 0.1938, 0.2623, 0.6244], ["F", "2i", 0.2497, 0.7437, 0.8729], ["F", "2i", 0.29, 0.7452, 0.5494], ["F", "2i", 0.3496, 0.7205, 0.2055]], "relaxed_in": "r²SCAN+rVV10", "starting_structure": "a guess, made by putting other elements into another crystal's structure, and relaxing or resizing it with learned potentials"}, "ground_state": {"method": "r²SCAN+rVV10", "program": "dft", "energy_above_hull_meV_per_atom": 0, "magnetic_order": "ferromagnetic", "kind_of_order_is_decided_in_this_method": false}, "notes_on_the_results": {"notes": ["The conductivity isn't settled, since at 600 K the calculated widths of its phonons are on average 14.3% of their frequencies, and we trust this perturbation theory only up to 8%. Without four-phonon scattering, whose calculated rates are unsure once they are so high, the mean width would be 7.1%. The fitted force constants give no imaginary phonon.", "Much of the heat would pass by tunnelling between modes, which this method overestimates in a crystal of weakly bound layers, chains or molecules. The solution itself came to 0.94 W/(m K), as a mean over directions. That and the figures below may be far off, and count as no values. In our tests, crystals that were too anharmonic mostly came out at 0.4 to 0.9 times their measured conductivities, but CuI at 4 times. The force constants were fitted to the forces in 142 randomly displaced supercells, with Born charges found by perturbation theory with PBEsol+U, on the crystal as relaxed in that, with a U of 7 eV on Cu.", "By direction, the solution came to 0.91 W/(m K) along a, 1.19 along b and 0.81 along c, and its principal values are 0.75, 0.87 and 1.19. The lowest lies 28° from the normal to a and b. The lowest isn't settled, since much of it is tunnelling between modes, which this method overestimates across weakly bound layers or chains.", "The heat capacity is 2.99 MJ/(m³ K). In displacements as large as classical thermal motion's, the cubic forces are 25% of the harmonic ones. The strongest bonds set that figure, which says little of a loosely held atom. Over all the modes, most of which carry little heat, the phonons' widths are on average 14.3% of their frequencies, and would be 7.1% without four-phonon scattering. Four-phonon collisions make 34% of the scattering of those that carry the heat.", "Half of the heat is carried by phonons below 37 cm⁻¹, and nine tenths below 310, in a spectrum that reaches 741. Half is carried by free paths of over 2.9 nm, in modes that hold 1.2% of the heat capacity. Half is carried by phonons that are faster than 1.7 km/s, and half by those that live longer than 1.7 ps. These medians follow whichever modes still carry the heat, so more scattering can raise them.", "By frequency, in steps of 100 cm⁻¹ from zero, the shares of the heat are 78, 6, 6, 1, 1 and 5%, with 3% above 600. By branch, counted from the lowest at each wavevector, the first 6 carry 24, 24, 22, 2, 2 and 2%, and the other 39 together 23%.", "These are the 8 modes with the largest shares of the heat on this mesh of 495 wavevectors, each with its number of equivalent wavevectors, its frequency, speed and lifetime, and their joint share: branch 1 at q = (1/11, 0, 0), ×2, 8 cm⁻¹, 2.3 km/s, 15 ps, 2.8%; branch 3 at q = (0, 1/9, 0), ×2, 28 cm⁻¹, 3.4 km/s, 6.0 ps, 2.5%; branch 3 at q = (1/11, 0, 0), ×2, 18 cm⁻¹, 2.8 km/s, 7.8 ps, 2.1%; branch 3 at q = (1/11, 1/9, 0), ×2, 23 cm⁻¹, 3.1 km/s, 5.6 ps, 2.0%; branch 2 at q = (0, 1/9, 0), ×2, 16 cm⁻¹, 2.1 km/s, 9.1 ps, 1.5%; branch 3 at q = (0, 1/9, 1/5), ×2, 32 cm⁻¹, 3.2 km/s, 3.4 ps, 1.3%; branch 1 at q = (1/11, 1/9, 0), ×2, 12 cm⁻¹, 1.8 km/s, 11 ps, 1.2%; branch 3 at q = (1/11, 1/9, 1/5), ×2, 28 cm⁻¹, 3.1 km/s, 3.2 ps, 1.1%. The modes nearest Γ also stand for the longer waves that the mesh misses, so their shares, and those of the lowest frequencies, depend on the mesh. The four-phonon rates are sampled at random, so the lifetime and share of a mode that is scattered mostly that way can be far off.", "It would be 33% higher without four-phonon scattering, the same with one isotope of each element, and the same by relaxation times, which treat every collision as resisting the flow. Tunnelling between modes gives 57% of it, or 0.53 W/(m K), which is left out of the shares of the heat above. Our own correction for the longest sound waves, which phono3py's mesh samples poorly, gives 5% of the conductivity. In grains of 100 nm, whose walls scatter every phonon, it is 0.91 W/(m K), or 97% as much. That includes 0.53 W/(m K) of tunnelling, which was calculated again with the walls' scattering added to the modes' widths. Of the heat in those grains, tunnelling aside, half is carried below 40 cm⁻¹ and nine tenths below 420, and the lowest three branches carry 69%. Tunnelling isn't calculated again for the mean values without four-phonon scattering and with one isotope of each element, but is held at 0.53 W/(m K).", "By the fitted force constants, the lowest optical mode at Γ is 61 cm⁻¹, with 59% of its kinetic energy on Ta and 41% on F (11% on F1); and the lowest mode of the waves that double the cell, at q = (0, 0, 1/2), is 26 cm⁻¹, moving the atoms mostly along b, with 54% of its kinetic energy on Ta, 33% on F and 12% on Cu. Under 40 cm⁻¹ the fit can be off by tens of cm⁻¹, and can hide a weak instability. A mode can be low because its atoms are heavy, so these shares needn't show which atom is held most loosely.", "At 600 K its phonons are strongly damped. Heat then also shifts their frequencies, which is left out, and can change the value by a third or more.", "A separate calculation of its harmonic spectrum, by frozen waves, found no imaginary mode at its own wavevectors.", "The remaining notes are on the crystal's structure and ground state.", "The magnetic order is undecided, since the lowest states are too close to rank with confidence."]}, "run_times": {"this_property": ["Drawing of randomly displaced supercells: 3 s on 4 vCPUs (AMD EPYC).", "r²SCAN+rVV10 single point, 146 runs (spin-polarised): from 10 s (45 atoms, 2×2×2 k-mesh) to 65 s (75 atoms, 18 k-points) on 16 vCPUs (AMD EPYC), summing to 57 min.", "PBEsol+U single point, 4 runs (15 atoms, spin-polarised): from 10 s (24 k-points, light settings) to 19 s (60 k-points) on 4 vCPUs (AMD EPYC), summing to 55 s.", "PBEsol+U search for the lowest filling of the orbitals, 2 runs (15 atoms, spin-polarised, light settings): 6 s (12 k-points) and 33 s (18 k-points) on 4 vCPUs (AMD EPYC).", "PBEsol+U relaxation, 3 runs (15 atoms, spin-polarised): from 10 s (48 k-points, 2 steps) to 29 s (60 k-points, 12 steps) on 16 vCPUs (AMD EPYC), summing to 58 s.", "PBEsol+U single point with band energies, 2 runs (15 atoms, 168 k-points, spin-polarised): 14 s (bands at 23 k-points) and 24 s (bands at 133 k-points) on 16 vCPUs (AMD EPYC).", "PBEsol+U DFPT permittivity and Born charges with their ground state (15 atoms, 48 k-points, further k-points of its own for the field's response, spin-polarised): 49 s on 16 vCPUs (AMD EPYC).", "phono3py and FourPhonon, phonon Boltzmann transport with three-phonon scattering and randomly sampled four-phonon processes, after a fit of force constants to given forces (15 atoms, 495 three-phonon q-points): 12 min on 16 vCPUs (AMD EPYC).", "Together these used 19 vCPU-hours."]}}